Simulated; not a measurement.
{"capacitor": "A film of polar (Pca2₁) Hf₀.₅Zr₀.₅O₂ (001), 6 cation planes thick, at the polar bulk's lattice, between O-ended RuO₂(100) electrodes", "model": "It's a periodic stack at 0 K, which starts as one domain with abrupt, coherent interfaces, though the search may move their outermost anions. One slab of the electrode joins the film's top to the next image's bottom, which shorts the capacitor. The cell's area is 79.2 Å², each plane has 6 of the film's cations, and the electrodes are strained onto it. The alloy is one ordered arrangement, with the same composition in every layer, so its gap can differ from a random alloy's. Unless a change is named, the film starts stoichiometric, with each face ending in half of a plane of O, one for each outermost cation. Polarisation is counted from the cubic fluorite's, with every O kept between its two planes of cations.", "method": "Plane-wave PAW DFT in VASP 6.6.1 at 520 eV, with 2 irreducible k-points, Gaussian smearing of 0.15 eV and no spin. For each face the learned potential PET-MAD proposed structures, from a basin-hopping search of the registry and the outermost atoms' places, at one orientation of the electrode. Where it found several low ones, they were ranked by three DFT steps each, in a film of 6 cation planes whose middle was held as in the bulk. The whole stack's atoms and its third cell vector were then relaxed in r²SCAN+rVV10, with PET-MAD proposing the steps. Every other method is a single point on that structure. A barrier is the distance from the Fermi level to the film's band edge, extrapolated to its outermost cations along the straight line of the electrostatic potential at its middle's atoms, whose slope is the field. In a polar (001) fluorite that line is fitted with a tail from each face, which falls to 31% a plane, so its field is the one that the middle would have without the faces' distortions. r²SCAN+rVV10's edges are those of a crystal that repeats the film's middle, on a Γ-centred mesh and without spin–orbit coupling. Each other method's edges are those, moved by its difference from r²SCAN+rVV10 in the bulk. r²SCAN+rVV10, PBEsol, LDA and RPBE, whose gaps are too small, are each self-consistent in the whole stack. The values with HSE06's edges keep r²SCAN+rVV10's potential and Fermi level in the stack. The polarisation is the Berry phase of the crystal that repeats the middle, and the displacement field adds the electrons' response to the film's field, by PBEsol's optical permittivity. A layer's offset is null where it lacks a fifth or more of the bulk's anions. A contact is a pair within 1.2 times the sum of its covalent radii, and isn't a bond where anions lie between two metals.", "known_errors": "These ideal interfaces miss our marks against measured ones, which are rough, oxidised and full of defects. Our 52 barriers with HSE06's edges are a mean of 0.6 eV (28%) off, counting three that we couldn't calculate as wholly wrong, and their changes between electrodes 0.47 eV (94%), with 71% of signs right. In GaN the Fermi level always came out too near the valence band, by up to 1.2 eV. In our own tests, HSE06 in the whole stack differed from its edges alone by a mean of 0.15 eV, and by up to 0.7 (25%). An electrode twice as thick moved two stacks' barriers by up to 0.07 eV (3%), and Quantum ESPRESSO matched VASP's PBEsol barriers to a mean of 0.01 eV (under 1%). The barriers' changes on switching also miss our mark. Eight are a mean of 0.7 eV (130%) from measured ones, which is worse than guessing no change. SrRuO₃'s screening length on BaTiO₃ is 2.1 and 3.4 times two measured ones. An electrode twice as thick moved two stacks' changes by 0.05 eV (14 and 10%). Faces of nearly the same energy can have very different barriers, and the search can miss a lower one. Between HfO₂, Hf₀.₅Zr₀.₅O₂ and ZrO₂ on one electrode, beyond the usual shift between those films, 30% of the barriers differed by over 0.25 eV (14% of their mean), and the worst by 2.5 eV, which can reverse the change on switching. So such a difference may come from the face that was found, and not from the film or electrode.", "numerical_checks": "The relaxation took 24 DFT points, and left a largest force of 0.021 eV/Å. A single point with spin ended with moments of up to 1.36 µB, on Ru, and an energy 1.572 eV a cell lower.", "doubts": ["Some of these results are doubtful; see the notes after them."], "the_film's_bulk": {"lattice": "stress-free", "atoms_in_its_cell": 12, "that_cell's_r²SCAN+rVV10_edges_A": [5.245, 5.035, 5.057], "angles_deg": [90.0, 90.0, 90.0], "gaps_eV": {"r²SCAN+rVV10": 4.59, "PBEsol": 4.03, "LDA": 3.97, "RPBE": 4.14, "TASK": 5.33, "HSE06": 5.75}, "the_polar_phase's_r²SCAN+rVV10_polarisation_across_the_film_uC_per_cm2": 54.7, "its_PBEsol_optical_permittivity": 5.22}, "the_electrodes": {"crystal": "rutile RuO₂", "face": "O-ended RuO₂(100)", "r²SCAN+rVV10_bulk_a_b_c_A": [4.474, 4.474, 3.113], "principal_strains_to_fit_the_film_percent": [-1.3, -4.0], "atomic_planes": 15, "atoms_in_its_first_plane": {"O": 6}}, "polarised_upwards": {"outcome": "Its middle distorted out of its phase, and lies 0.29 Å (rms) from the nearest, the Pbcn one.", "between_the_outermost_cation_planes_A": 12.67, "r²SCAN+rVV10_in_the_middle": {"upward_polarisation_of_its_structure_at_no_field_uC_per_cm2": 10.5, "strain_across_the_film_percent": 1.3}, "r²SCAN+rVV10_cation_planes_from_the_bottom": {"height_A": [0.0, 2.41, 5.13, 7.56, 10.23, 12.67], "cations'_offset_above_their_layer's_anions_A": [null, -0.03, 0.13, 0.02, 0.12, null], "that_offset_in_the_bulk_A": [0.29, 0.29, 0.29, 0.29, 0.29, 0.29], "states_at_the_Fermi_level_per_eV_and_cation": [0.05, 0.0028, 0.00032, 0.00026, 0.003, 0.055], "nearest_phase_of_each_pair_of_neighbouring_layers": ["distorted", "distorted", "distorted", "distorted", "distorted"], "cations'_mean_Bader_charge_e": [2.64, 2.67, 2.67, 2.66, 2.67, 2.64]}, "r²SCAN+rVV10_interfaces": {"bottom": {"outermost_cations_to_the_electrode's_first_plane_A": 1.65, "that_plane's_buckling_A": 0.39, "outermost_non-metals'_heights_beyond_those_cations_A": {"O": [1.0, 1.09, 1.1, 1.12, 1.24, 1.41]}, "contacts_from_the_film_to_the_electrode": [{"pair": "O–Ru", "per_nm2": 7.6, "shortest_and_mean_A": [1.83, 1.95]}, {"pair": "Hf–O", "per_nm2": 6.3, "shortest_and_mean_A": [2.07, 2.3]}, {"pair": "Zr–O", "per_nm2": 5.0, "shortest_and_mean_A": [2.11, 2.27]}, {"pair": "Zr–Ru", "per_nm2": 8.8, "shortest_and_mean_A": [2.9, 3.42]}, {"pair": "Hf–Ru", "per_nm2": 6.3, "shortest_and_mean_A": [3.03, 3.18]}], "the_film_is_reconstructed_here": "Its atoms under the outermost cations lie up to 1.3 Å from the bulk's sites.", "Bader_charge_of_the_electrode's_nearer_half_e_per_nm2": -1.25, "outermost_non-metals'_mean_Bader_charges_e": {"O": -1.09}, "search": "PET-MAD relaxed 192 structures, and DFT tried 4. In J/m² over the chosen one they had 0.00, 0.00, 0.01, 0.05 in r²SCAN+rVV10, roughly, and 0.00, 0.00, 0.00, 0.14 on PET-MAD."}, "top": {"outermost_cations_to_the_electrode's_first_plane_A": 1.57, "that_plane's_buckling_A": 0.51, "outermost_non-metals'_heights_beyond_those_cations_A": {"O": [0.87, 0.9, 0.92, 1.04, 1.12, 1.33]}, "contacts_from_the_film_to_the_electrode": [{"pair": "O–Ru", "per_nm2": 7.6, "shortest_and_mean_A": [1.82, 1.98]}, {"pair": "Hf–O", "per_nm2": 5.0, "shortest_and_mean_A": [2.04, 2.15]}, {"pair": "Zr–O", "per_nm2": 6.3, "shortest_and_mean_A": [2.07, 2.26]}, {"pair": "Hf–Ru", "per_nm2": 7.6, "shortest_and_mean_A": [2.71, 3.34]}, {"pair": "Zr–Ru", "per_nm2": 7.6, "shortest_and_mean_A": [2.99, 3.26]}], "the_film_is_reconstructed_here": "Its atoms under the outermost cations lie up to 0.9 Å from the bulk's sites.", "Bader_charge_of_the_electrode's_nearer_half_e_per_nm2": -1.77, "outermost_non-metals'_mean_Bader_charges_e": {"O": -1.12}, "search": "PET-MAD relaxed 192 structures, and DFT tried 4. In J/m² over the chosen one they had 0.00, 0.00, 0.06, 0.03 in r²SCAN+rVV10, roughly, and 0.00, 0.00, 0.05, 0.08 on PET-MAD."}}, "r²SCAN+rVV10_structure": {"formula": "O132Hf18Zr18Ru30", "cell_A": [[5.245, 0.0, 0.0], [0.005, 15.105, 0.0], [-2.701, 1.038, 27.174]], "only_these_atoms_are_printed": "those from 0.7 Å inside the outermost cations' planes to 3.7 Å outside", "atoms_x_y_z_A": "O 3.08 0.00 -3.70; O 4.53 12.63 -3.57; O 1.30 2.37 -3.54; O 1.09 10.06 -3.51; O 2.91 7.51 -3.44; O 4.80 4.95 -3.41; Ru 2.91 13.44 -2.73; Ru 1.51 0.55 -2.70; Ru 4.74 10.91 -2.68; Ru 1.28 8.30 -2.64; Ru 5.04 3.14 -2.61; Ru 3.19 5.75 -2.60; O 3.08 11.71 -1.82; O 4.87 9.12 -1.75; O 0.02 1.30 -1.73; O 1.62 6.55 -1.58; O 1.33 14.03 -1.58; O 3.62 4.07 -1.43; O 2.65 1.33 -1.41; O 0.43 11.55 -1.24; O 0.96 3.74 -1.12; O 3.90 14.07 -1.10; O 4.19 6.54 -1.09; O 2.08 9.12 -1.00; Zr 2.64 2.75 -0.09; Hf 0.08 15.03 -0.05; Hf 5.19 5.09 -0.02; Hf 0.40 9.87 0.02; Zr 2.95 12.69 0.06; Zr 2.68 7.47 0.08; Hf 4.44 7.55 12.49; Zr 1.54 5.17 12.57; Hf 4.47 12.22 12.60; Zr 1.88 9.82 12.71; Zr 1.80 0.09 12.74; Hf 4.68 2.63 12.90; O 3.20 1.25 13.54; O 4.99 5.93 13.57; O 0.90 11.33 13.59; O 2.94 8.41 13.71; O 1.14 3.52 13.79; O 3.51 10.96 13.99; O 4.48 13.63 14.00; O 0.25 8.53 14.10; O 0.40 1.01 14.18; O 1.92 13.72 14.29; O 2.15 5.97 14.38; O 3.80 3.55 14.50; Ru 2.07 11.88 15.17; Ru 3.91 9.30 15.19; Ru 0.49 6.78 15.23; Ru 0.34 14.36 15.25; Ru 2.19 4.23 15.33; Ru 3.96 1.75 15.36; O 2.28 10.08 15.99; O 4.12 7.55 16.04; O 0.54 12.61 16.12; O 0.60 5.04 16.12; O 4.01 15.10 16.15; O 2.36 2.47 16.16"}}, "notes_on_the_results": {"doubts": ["The film is too thin to have a bulk-like middle, so no barrier or field is given, and its polarisation is rough.", "In this stack, the film didn't keep its starting state throughout. Its middle distorted out of its phase, and lies 0.29 Å (rms) from the nearest, the Pbcn one."]}, "run_times": ["r²SCAN+rVV10 relaxation of the film's bulk crystal in VASP (12 atoms): 974 s on 32 vCPUs (AMD EPYC).", "r²SCAN+rVV10, PBEsol, LDA, RPBE, TASK band edges of the film's bulk crystal in VASP (12 atoms): 110 s on 32 vCPUs (AMD EPYC).", "HSE06 band edges of the film's bulk crystal in VASP (12 atoms): 2,856 s on 32 vCPUs (AMD EPYC).", "r²SCAN+rVV10 Berry phases and PBEsol optical permittivity of the film's bulk crystal in VASP (12 atoms): 1,084 s on 32 vCPUs (AMD EPYC).", "r²SCAN+rVV10 relaxation of an electrode's bulk crystal in VASP (6 atoms): 665 s on 16 vCPUs (AMD EPYC).", "search for an interface's structure with the learned potential PET-MAD, 2 runs (162 atoms): 1,015 to 1,305 s each on 32 vCPUs (AMD EPYC).", "first relaxation of a capacitor with the learned potential PET-MAD, 7 runs (198 atoms): 19 to 27 s each on 8 vCPUs (AMD EPYC, Intel Xeon).", "r²SCAN+rVV10 relaxation of a capacitor in VASP, with steps from PET-MAD, 10 runs (198 atoms): 2,856 to 6,154 s each on 32 vCPUs (AMD EPYC, Intel Xeon).", "r²SCAN+rVV10 single point of a capacitor in VASP, with Bader charges by critic2 (198 atoms): 1,382 s on 32 vCPUs (Intel Xeon).", "PBEsol, LDA, RPBE single points of a capacitor in VASP (198 atoms): 1,059 s on 32 vCPUs (AMD EPYC).", "PBEsol single point of a capacitor in VASP (198 atoms): 1,305 s on 32 vCPUs (Intel Xeon).", "r²SCAN+rVV10 single point of a capacitor with spin in VASP (198 atoms): 2,108 s on 32 vCPUs (Intel Xeon).", "TASK single point of a capacitor in VASP (198 atoms): 1,394 s on 32 vCPUs (Intel Xeon).", "r²SCAN+rVV10 band edges and Berry phase of a crystal that repeats the film's middle in VASP (12 atoms): 113 s on 32 vCPUs (AMD EPYC)."]}